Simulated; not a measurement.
{"formula": "CaZnGa4", "space_group": "Cmcm", "property": "electric field gradients and quadrupole couplings", "method": {"name": "r²SCAN", "program": "dft", "known_error": "In our tests on 74 crystals, 83 quadrupole couplings of various elements lay typically 10% from the measured ones, and within 25% four times in five, though small ones can be far off."}, "notes": ["The gradients are for atoms at rest. Vzz is the tensor's principal value of largest size. A coupling is the size of eQVzz/h, for the isotope's tabulated quadrupole moment Q (Stone, IAEA, INDC(NDS)-0833, 2021). A site's number counts its element's sites in the structure's order."], "caution": "Some of these results are doubtful; see the notes after them.", "values": {"sites": {"Ca": {"Vzz_1e21_V_per_m2": -0.48, "asymmetry": 0.17, "isotope": "43Ca", "quadrupole_coupling_size_MHz": 0.475, "highest_NQR_line_MHz": 0.102}, "Zn": {"Vzz_1e21_V_per_m2": -0.58, "asymmetry": 0.55, "isotope": "67Zn", "quadrupole_coupling_size_MHz": 1.71, "highest_NQR_line_MHz": 0.488}, "Ga1": {"Vzz_1e21_V_per_m2": -3.71, "asymmetry": 0.82, "Vzz_axis": "at 28° to its shortest bond (to Ga)", "isotope": "69Ga", "quadrupole_coupling_size_MHz": 15.4, "highest_NQR_line_MHz": 8.5}, "Ga2": {"Vzz_1e21_V_per_m2": 2.68, "asymmetry": 0.35, "Vzz_axis": "along a", "isotope": "69Ga", "quadrupole_coupling_size_MHz": 11.1, "highest_NQR_line_MHz": 5.65}, "Ga3": {"Vzz_1e21_V_per_m2": -4.61, "asymmetry": 0.38, "Vzz_axis": "towards a neighbouring Ga", "isotope": "69Ga", "quadrupole_coupling_size_MHz": 19.1, "highest_NQR_line_MHz": 9.76}}}, "structure": {"cell": {"a": 4.154, "b": 16.178, "c": 6.734}, "sites": [["Ca", "4c", 0, 0.3841, 0.25], ["Zn", "4c", 0, 0.7335, 0.25], ["Ga", "4a", 0, 0, 0], ["Ga", "4c", 0, 0.5703, 0.25], ["Ga", "8f", 0, 0.1719, 0.0567]], "relaxed_in": "r²SCAN", "starting_structure": "a calculated one from the Alexandria database"}, "ground_state": {"method": "r²SCAN", "program": "dft", "energy_above_hull_meV_per_atom": 106, "magnetic_order": "none"}, "notes_on_the_results": {"notes": ["By Löwdin's projections, Ga1's p orbital along the axis of Vzz holds 0.72 electrons, and the two across it 0.62 each on average; Ga2's p orbital along the axis of Vzz holds 0.59 electrons, and the two across it 0.72 each on average; Ga3's p orbital along the axis of Vzz holds 0.87 electrons, and the two across it 0.77 each on average. These counts move charge from anions to cations, so they compare only between sites with like neighbours, and to about 0.03 electron. In our tests an imbalance of under 0.2 electron followed the gradient poorly.", "At Ca and Zn, a coarser mesh of k-points may change the gradient by up to a quarter, or by 0.04 × 10²¹ V/m² where it is small.", "Where the asymmetry is near 1, Vzz's sign and axis say little."]}, "run_times": {"this_property": ["r²SCAN single point with electric field gradients (12 atoms, 800 k-points): 18 s on 16 vCPUs (AMD EPYC).", "r²SCAN single point with electric field gradients (12 atoms, 384 k-points): 32 s on 4 vCPUs (AMD EPYC).", "r²SCAN single point (12 atoms, 384 k-points): 52 s on 4 vCPUs (AMD EPYC).", "Together these used 10 vCPU-minutes."]}}